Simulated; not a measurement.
{"formula": "Rb3PaPu2Se6", "space_group": "C2/m", "property": "band gap", "method": {"name": "HSE06, without phonons or spin–orbit coupling", "program": "dft", "known_error": "We have no test on such magnets, and in our tests on four magnetic dioxides of actinides HSE06 missed the measured gap by 0.3 eV on average."}, "notes": ["The least direct gap is taken within one spin.", "HSE06's band edges were sought on its k-mesh, at points where the ground state's bands lie at or near their edges, and where its own levels pointed to a narrower gap. So a place that symmetry doesn't fix is usually taken from those bands, and is only rough.", "HSE06 with spin–orbit coupling isn't set up here for magnets.", "Spin–orbit coupling, which is left out, splits a partly filled f shell, and may change this gap markedly.", "Coordinates of k are in the reciprocal axes of the conventional cell.", "The remaining notes are on the crystal's structure and ground state.", "Few compounds of Pa have been made, so a missing competing phase is likelier than usual.", "A partly filled 5f shell has several states in r²SCAN, and a calculation can end in one that is up to 0.1 eV per atom above the lowest, with another gap and another ranking of the magnetic orders.", "The ground state's moments on protactinium and plutonium are the spins alone, without the orbital moments that spin–orbit coupling brings. The real moments on protactinium and plutonium, and their order, may be quite different, or they may vanish.", "r²SCAN+rVV10 can give a metal moments that are too large, or that the real one lacks, and can choose the wrong order."], "caution": "Some of these results are doubtful; see the notes after them.", "values": {"band_gap_eV": 0.41, "gap_type": "indirect, but nearly direct", "valence_top_at": "near k = (0.53, 0, −0.25)", "conduction_bottom_at": "zone-boundary point k = (0, 1, 0)", "least_direct_gap_eV": 0.44, "least_direct_gap_at": "zone-boundary point k = (0.5, 0.5, −0.5)", "band_gap_with_spin_orbit_eV": null}, "structure": {"cell": {"a": 7.466, "b": 13.005, "c": 8.264, "beta": 107.68}, "sites": [["Rb", "2a", 0, 0, 0], ["Rb", "4g", 0, 0.3307, 0], ["Pa", "2d", 0, 0.5, 0.5], ["Pu", "4h", 0, 0.1664, 0.5], ["Se", "4i", 0.2419, 0, 0.7009], ["Se", "8j", 0.2287, 0.3379, 0.7008]], "relaxed_in": "r²SCAN+rVV10", "starting_structure": "a calculated one from the Alexandria database"}, "ground_state": {"method": "r²SCAN+rVV10", "program": "dft", "energy_above_hull_meV_per_atom": 0, "band_gap_eV": 0.0, "band_gap_with_spin_orbit_eV": 0.0, "magnetic_order": "ferromagnetic", "kind_of_order_is_decided_in_this_method": false}, "notes_on_the_results": {"notes": ["Both edges belong to the majority spin.", "HSE06's state is the lower of two that were found with the d or f orbitals filled differently, by 5 meV per atom.", "The remaining notes are on the crystal's structure and ground state.", "The magnetic order is undecided, since the states that were compared may fill their orbitals differently.", "The ground state's Fermi level lies less than 0.1 eV above a gap of about 0.3 eV, with 1 electron between them for every 12 atoms. r²SCAN puts the filled 5f levels of protactinium and plutonium too high and the empty ones too low, which can close a gap, and then makes its magnetic order unreliable."]}, "run_times": {"this_property": ["HSE06 single point with band energies (12 atoms, 45 k-points, bands at 11 k-points, spin-polarised): 60 min on 16 vCPUs (AMD EPYC).", "HSE06 single point with band energies, 2 runs (12 atoms, 45 k-points, spin-polarised): 18 min (bands at 7 k-points) and 19 min (bands at 11 k-points) on 32 vCPUs (Intel Xeon).", "PBEsol+U single point, 2 runs (12 atoms, 8 k-points, spin-polarised): 39 s to 5.0 min each on 4 vCPUs (Intel Xeon).", "PBEsol+U search for the lowest filling of the orbitals (12 atoms, 8 k-points, spin-polarised, light settings): 11 min on 4 vCPUs (Intel Xeon).", "Together these used 36 vCPU-hours."]}}